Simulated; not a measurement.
{"formula": "Sr2Pt6BSb", "space_group": "R-3m", "property": "optical response and colour of a metal", "method": {"name": "r²SCAN", "program": "dft", "known_error": "In our tests on 21 metals, its reflectance near 633 nm missed the measured one by 4 percentage points in the median, but by 19 to 28 in copper, TiN and AuAl₂, and in an earlier test by 38 in VN."}, "notes": ["The spectrum is that of independent particles, without local fields or spin–orbit coupling. The free electrons' damping isn't calculated, but taken as 0.1 eV. The transitions between bands are smeared by 0.1 eV, and their lifetimes, which would smooth peaks and dips, are left out.", "A reflectance is a flat surface's at normal incidence, and the colour is that of its mirror reflection in daylight. They and ε are means over polarisations. The film is free-standing and has that mean ε, and the sunlight is AM1.5G. The sphere is far smaller than the wavelength, and a value for a range is a mean over photon energy.", "The lowest plasmon is taken as the first energy at which ε₁ rises through zero with an ε₂ under 2, or under 5 if that zero is sharp. The strongest peak of energy loss can lie far higher. Over 8 eV ε₁ often grazes zero, so the plasmon can be many eV wide, and another zero could have counted. Its energy hasn't been tested against measurement."], "structure": {"cell": {"a": 5.891, "c": 19.315}, "sites": [["Sr", "6c", 0, 0, 0.2189], ["Pt", "18h", 0.1583, 0.8417, 0.6088], ["B", "3a", 0, 0, 0], ["Sb", "3b", 0, 0, 0.5]], "relaxed_in": "r²SCAN", "starting_structure": "a calculated one from the Alexandria database"}, "values": {"unscreened_plasma_energy_of_free_electrons_eV": 3.51, "least_unscreened_plasma_energy_over_polarisations_eV": 3.3, "polarisation_of_plasmon_and_onset": "along c", "lowest_plasmon_eV": 12.46, "interband_onset_eV": null, "reflectance_percent": {"450 nm": 51, "550 nm": 59, "633 nm": 61, "650 nm": 62}, "permittivity_at_633_nm": {"ε1": -6.8, "ε2": 18}, "interband_ε2": {"0.5 eV": 48, "0.75 eV": 46, "1 eV": 43, "1.25 eV": 37, "1.5 eV": 30, "2 eV": 17, "3 eV": 8.0, "5 eV": 5.1}, "plasmonic_quality_−ε1/ε2_at_633_nm": 0.38, "colour_CIELAB": {"L*": 81, "a*": -2, "b*": 7, "C*": 8}, "sunlight_absorbed_by_an_opaque_piece_percent": 39, "daylight_through_a_10_nm_film_percent": 28, "width_of_hyperbolic_range_eV": 0.0, "absorption_of_a_small_sphere_in_water_um2_per_um3": {"400 to 700 nm": 23, "700 to 1350 nm": 4.5}, "mean_interband_ε2_from_800_to_2500_nm": 42}, "ground_state": {"method": "r²SCAN", "program": "dft", "energy_above_hull_meV_per_atom": 34, "magnetic_order": "none"}, "notes_on_the_results": {"notes": ["The free electrons' plasma energy is 3.51 eV (3.3 across c and 3.9 along c). The plasmon is given for light polarised along c, where the crystal conducts best. That polarisation's ε₁ first rises through zero at 1.54 eV, but with an ε₂ of 22 that is too damped to count as a plasmon. The lowest zero that is sharp, or has little loss, is the plasmon at 12.46 eV.", "Up to 8 eV, the mean ε₂ of the transitions between bands has a local peak of 55 at 0.6 eV. For light polarised along c, the ε₂ of the transitions between bands is already over 1 at 0.3 eV, the lowest energy that is looked at, so no onset is given. A clear window, in which it stays under 1 just above the plasmon, is looked for only where the plasmon lies under 5 eV.", "At 633 nm, depending on the polarisation, it reflects 64% across c and 54% along c, a contrast of 10 points.", "The absorption of a small sphere of it in water has no strong, clear peak between 0.5 and 5 eV, but rises to 58 μm² per μm³ by 5 eV. The sphere's plasmon needs ε₁ near −3.5 and a small ε₂.", "From 0.42 eV to 1.16 eV, ε₁ is negative for one polarisation and positive for another, and that is the widest of several such stretches. But to count as hyperbolic it has to be larger in size than ε₂ in both, and no such range is 0.05 eV wide. Within that stretch it comes nearest at 0.50 eV, where ε is 17 + 57i across c and −18 + 59i along c."]}, "run_times": {"this_property": ["r²SCAN single point with independent-particle optics (10 atoms, 320 k-points, 171 bands, k·p interpolation between the k-points): 2.0 min on 4 vCPUs (AMD EPYC)."]}}